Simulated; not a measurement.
{"step": "Ru(cyclo[C(CHCH3)CHCHCHCH])* → Ru* + cyclo[C(CHCH3)CHCHCHCH]*", "face": "RuAl(100)", "about": "Part of a network of reactions for the thermal atomic layer deposition of RuAl on itself. The slab was cut from the crystal at rev-vdW-DF2's lattice (a = 2.993 Å), and is 8.8 Å thick, with its lowest 57% of atoms held and Al outermost. In rev-vdW-DF2 it had the lowest surface energy of 8 endings of 5 low-index faces that aren't polar, each in its smallest cell, at chemical potentials midway between those of the film's equilibria with its two neighbouring solids. In rev-vdW-DF2's tests of this slab with Cl, CO and an adatom, a finer k-mesh than the energies' moved an energy of adsorption by up to 0.02 eV (0.9%), a wider cell (where the site was the same) by 0.02 eV (0.9%), and more held layers by 0.02 eV (1.2%), where the percentages are of those energies' mean size.", "method": "Plane-wave PAW DFT in our DFT code. rev-vdW-DF2 made the structures and vibrations, from starts that learned potentials proposed, and r²SCAN+rVV10, optB88-vdW and RPBE are single points on those structures. optB88-vdW is close kin to rev-vdW-DF2, so their agreement shows little, and RPBE has no dispersion, so it binds large fragments too weakly. A star marks what is adsorbed. Each fragment is alone in its cell on a clean face, where a film that grows is crowded and rough. Energies are electronic, with no zero-point energy unless they say so. The slab is Al48Ru36, with its lowest 48 atoms held, in a cell of 1.07 nm² by 25 Å, with a dipole correction. Its k-mesh is 2×2 shifted for structures and 3×3 for energies, which are extrapolated from a Gaussian smearing of 0.2 eV. Each energy had a search for lower electronic states. rev-vdW-DF2's also tested for a magnet, and the other methods have spin only where it found one. Wavenumbers are with the slab held still, so by the reduced mass the stretch of a bond to one of its atoms is too low, by up to about half where that atom is much the lighter. Reactants and products are each at their lowest found, and apart, from runs that aren't among those timed here. Atoms count as bonded within 1.22 times the sum of their covalent radii plus 0.1 Å, and hollows of different stacking aren't told apart.", "search": "The learned potential PET-MAD began 64 scans, and refined the lowest, which it also tried at 24 other places. Another learned potential climbed from 32 copies of the lowest tops. DFT tried 2 of the lowest paths, and a lower one may exist. Moves between sites and conformers are taken to be faster than the step. One calculator jumped between all these structures, which is the likely cause of any warning on its trajectory's energy.", "known_errors": ["Against 15 barriers of small molecules on Ru, Rh, Ir and NiAl, derived from measurements (three are those of functionals that match molecular beams, one of them RPBE), the mean absolute error was 0.41 eV (46% of the mean size) in rev-vdW-DF2, 0.50 (55%) in r²SCAN+rVV10, 0.35 (39%) in optB88-vdW and 0.16 (18%) in RPBE. On average rev-vdW-DF2 put the 7 from the gas 0.56 eV (77%) too low, the 5 splittings on the surface 0.29 eV (31%) too low and the 3 recombinations 0.28 eV (22%) too high. In rev-vdW-DF2, 29 differences between them of over 0.2 eV (0.87 on average) were 58% off, and 86% had the right sign. So rev-vdW-DF2 missed our pass mark (0.2 eV and 25%, with differences under 50% off and 85% right in sign). RPBE met it. Trends between faces are barely tested. No measured case had a halogen, a precursor or a large ligand, or was on Mo or a silicide.", "In all 26 whole reactions that were checked against tabulated enthalpies (of metal halides, carbonyls and RuO₄), all four methods put the way from the gaseous precursor to the film too far uphill, by a mean 1.6 to 1.9 eV a molecule (47% to 57% of the mean size). Their spread doesn't show this error, and how it's shared among the steps is unknown.", "A random 162 steps were searched again on PET-MAD alone, about three times as hard and from another seed. In rev-vdW-DF2 its top was over 0.1 eV lower (about 14% of a typical barrier) in 24, and that much higher in 11. Only 10 of the lower ones were converged saddles that lead to the products, and those were at most 0.5 eV lower.", "As a test of the program alone, VASP made r²SCAN+rVV10 single points on the same structures for 1099 steps of smaller fragments without spin. Its barriers differed from our DFT code's by a mean 0.004 eV (0.6% of their mean size), and by at most 0.03."], "outcome": "The top is a saddle that was converged on DFT's forces, with a negative curvature along its mode. DFT relaxations from its two sides gave the structures before and after it. Those could stop at 0.05 eV/Å, so either may be a shelf and no true minimum. It's the highest point of a path of several stages, not all of which DFT followed. The saddle's mode hardly changes the reacting Ru–C distance, so it's mainly another motion, such as a turn, a slide or an approach to the slab.", "top_above_the_reactants_eV": {"rev-vdW-DF2": 1.15, "r²SCAN+rVV10": 1.31, "optB88-vdW": 1.05, "RPBE": 1.2, "range": "0.26 eV, 22% of their mean size (0.26 eV without RPBE)"}, "reaction_energy_eV": {"rev-vdW-DF2": 0.58, "r²SCAN+rVV10": 0.78, "optB88-vdW": 0.46, "RPBE": 0.53, "range": "0.32 eV, 54% of their mean size (0.32 eV without RPBE)", "signs": "agree"}, "rates": {"about": "By transition-state theory, at kT/h over the highest in free energy of the top and the two sides, with no tunnelling, diffusion or count of equivalent paths. Where two fragments meet, a constant is per site, and is to be multiplied by both coverages. The adsorbate's atoms vibrate harmonically on a rigid slab, with imaginary modes and those under 50 cm⁻¹ raised to that, which understates the entropy of what is loosely bound.", "°C": [200, 300, 400], "forward": {"rev-vdW-DF2_zero_point_change_to_the_top_eV": -0.07, "rev-vdW-DF2_prefactor_over_the_top_at_300_°C_per_s": "8.4e+12", "log10_rate_constant_per_s": {"rev-vdW-DF2": [1.3, 3.4, 4.8], "r²SCAN+rVV10": [-0.4, 2.0, 3.7], "optB88-vdW": [2.4, 4.3, 5.6], "RPBE": [0.8, 2.9, 4.5], "range": [2.8, 2.3, 1.9], "range_without_RPBE": [2.8, 2.3, 1.9]}}, "backward": {"rev-vdW-DF2_zero_point_change_to_the_top_eV": -0.04, "rev-vdW-DF2_prefactor_over_the_top_at_300_°C_per_s": "4.8e+12", "log10_rate_constant_per_s": {"rev-vdW-DF2": [7.0, 8.0, 8.7], "r²SCAN+rVV10": [7.4, 8.4, 9.0], "optB88-vdW": [6.8, 7.8, 8.6], "RPBE": [5.9, 7.1, 7.9], "range": [1.5, 1.3, 1.1], "range_without_RPBE": [0.6, 0.6, 0.4]}}}, "in_rev-vdW-DF2": {"apart": {"Ru(cyclo[C(CHCH3)CHCHCHCH])*": "Ru to 4 Al and 1 Ru; C to 1 Al", "Ru*": "Ru to 4 Al and 1 Ru", "cyclo[C(CHCH3)CHCHCHCH]*": "C to 1 Al (×5)"}, "along_the_path": {"before": {"eV_against_the_top_on_the_structures_mesh": -0.23, "parting_Ru1–C9_Å": 2.26, "bonded": "Ru to 4 Al and 1 Ru; C to 1 Al (×2)"}, "top": {"eV_against_the_top_on_the_structures_mesh": 0.0, "parting_Ru1–C9_Å": 2.34, "bonded": "Ru to 4 Al and 1 Ru; C to 1 Al (×2)"}, "after": {"eV_against_the_top_on_the_structures_mesh": -0.34, "parting_Ru1–C9_Å": 3.75, "bonded": "Ru to 4 Al and 1 Ru; C to 1 Al (×3)"}}, "at_the_top": {"bonds_to_the_slab_Å": {"Ru1–Al(s)": [2.37, 2.46, 2.47, 2.61], "Ru1–Ru(s)": [2.96], "C6–Al(s)": [2.09], "C13–Al(s)": [2.47]}, "own_bonds_Å": {"C2–C6": 1.53, "C6–C8": 1.48, "Ru1–C9": 2.34, "C8–C9": 1.46, "C9–C11": 1.43, "C11–C13": 1.41, "C8–C15": 1.41, "C13–C15": 1.45}, "bader_charge_e": -3.07, "bader_charges_e": {"Ru1": -1.72, "C2": 0.03, "C6": -0.51, "C8": -0.06, "C9": -0.21, "C11": -0.07, "C13": -0.28, "C15": -0.2}, "work_function_eV": {"clean": 3.36, "with_it": 3.93}, "d_band_centre_of_the_bonded_atoms_when_clean_eV": -1.24, "largest_move_of_a_slab_atom_Å": 0.27, "wavenumbers_cm-1": "63i 70 75 118 130 158 190 197 205 222 230 249 391 465 552 621 654 675 698 754 790 821 884 897 965 979 1002 1029 1048 1053 1152 1195 1244 1307 1344 1353 1363 1415 1426 1440 2806 2896 2902 2950 2955 3064 3092 3116", "structure_Å": "Ru1 0.00 0.00 1.51; C2 -3.13 4.43 3.08; H3 -4.23 4.45 2.91; H4 -2.75 5.41 2.77; H5 -2.97 4.34 4.17; C6 -2.48 3.27 2.31; H7 -2.95 2.32 2.60; C8 -1.02 3.18 2.50; C9 -0.22 1.98 2.74; H10 -0.67 1.09 3.26; C11 1.15 2.36 2.86; H12 1.97 1.71 3.15; C13 1.25 3.74 2.60; H14 2.13 4.35 2.82; C15 -0.09 4.25 2.44; H16 -0.35 5.31 2.45; Ru(s) 0.02 -0.26 -1.44; Al(s) 2.00 0.17 0.09; Al(s) -1.95 -0.61 0.12; Al(s) 0.41 -2.20 0.17; Al(s) -0.41 1.80 0.03; Al(s) -2.84 3.47 0.26; Al(s) 1.21 4.25 0.19"}}, "run_times": ["a search for a fragment's poses with the learned potential PET-MAD (100 atoms): 478 s on 16 vCPUs (Intel Xeon).", "a search for a step's saddles with the learned potential PET-MAD (100 atoms): 5,274 s on 16 vCPUs (AMD EPYC).", "rev-vdW-DF2 search for a saddle and its ends in our DFT code, with the learned potential PET-MAD choosing the steps (100 atoms): 3,403 s on 16 vCPUs (AMD EPYC).", "rev-vdW-DF2 relaxation of a slab in our DFT code (84 atoms): 28 s on 16 vCPUs (AMD EPYC).", "rev-vdW-DF2 single point on a slab in our DFT code, with a search for lower electronic states, 3 runs (84 to 100 atoms): 19 to 273 s each on 16 vCPUs (AMD EPYC).", "r²SCAN+rVV10 single point on a slab in our DFT code, with a search for lower electronic states, 2 runs (84 to 100 atoms): 89 to 150 s each on 16 vCPUs (AMD EPYC).", "optB88-vdW single point on a slab in our DFT code, with a search for lower electronic states, 2 runs (84 to 100 atoms): 42 to 54 s each on 16 vCPUs (AMD EPYC).", "RPBE single point on a slab in our DFT code, with a search for lower electronic states, 2 runs (84 to 100 atoms): 21 to 38 s each on 16 vCPUs (AMD EPYC).", "searches for saddles and their ends with a learned potential, and not DFT (100 atoms): 32 s on one shared H100.", "rev-vdW-DF2 force constants of an adsorbate by finite differences in our DFT code, 3 runs (100 atoms): 349 to 399 s each on 16 vCPUs (AMD EPYC)."]}